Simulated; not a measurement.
{"material": "amorphous Si₄₄Al₂₃B₁₉Ti₁₄ oxide", "family": "silicate glasses and oxynitrides", "design": {"base": "Si", "second": "Ti", "second_percent": 14, "third": "Al", "third_percent": 23, "fourth": "B", "fourth_percent": 19, "nitrogen": 0}, "nominal_atomic_percent": {"Al": 8.24, "B": 6.81, "O": 64.16, "Si": 15.77, "Ti": 5.02}, "method": "The learned potential PET-MAD-S 1.6 cooled 6 melts of about 101 atoms (starting temperature 4100 to 4400 K) at 110 to 120 K/ps, with its pressure corrected to DFT's, to 45% of their starting temperature, and then to 300 K in a few ps. r²SCAN+rVV10 then relaxed each glass's atoms and volume at 0 K. Springs kept the hot anions from pairing. So fast a quench leaves more disorder than a real glass has, and the composition may really crystallise or unmix. VASP then calculated the cells in r²SCAN+rVV10 at one k-point, without spin. A cell counts as relaxed if no force is over 0.15 eV/Å. A learned potential proposes how the ions follow a strain or a field, and directions in which it slides are pinned. That can leave one cell's modulus a fifth too high. The moduli are Voigt's averages, an upper bound. Neighbours are counted within 1.32 times the cation's usual distance to its three nearest anions, and their means are over the cations. The mean bond length averages each kind of bond's median. The formation energy is from the elements' crystals and molecules, whose runs had their own cutoff and k-meshes, with no correction. The electrons' responses are plain r²SCAN's. The spectrum is of independent electrons on a finer mesh, with the empty bands raised by HSE06's shift. Tauc's line is fitted where α is 30,000 to 100,000 per cm, and no gap is given where it ends well below the cells' lowest transitions. The index is at 633 nm, from ε∞ in a finite field, with that spectrum's dispersion.", "check_against_measurements": {"summary": "Against measurements on dense films and bulk glasses of oxides and oxynitrides, this method's mean error, and its root-mean-square error in a change, were: density 1% low and 5% (45 cases); Young's modulus 18% low and 21% (29 cases); index 1% high and 3% (34 cases); dielectric constant κ 3% low and 37% (76 cases); Tauc gap 13% low and 23% (31 cases, and 1 with no value). Over amorphous materials of all sorts, they were 1% high and 2% for 50 bond lengths, and 1% high and 13% for 53 coordination numbers. No formation energy or thermal conductivity was compared.", "properties": {"density": {"bar": "met", "least_change_taken_as_resolved": "12%"}, "Young's modulus": {"bar": "missed, with an error in a change of 21% (23% among films), against a bar of 11% and 64% for predicting no change", "least_change_taken_as_resolved": "26%"}, "refractive index": {"bar": "missed, with an error in a change of 4.1% among films, against a bar of 3.5% and 19% for predicting no change", "least_change_taken_as_resolved": "7%"}, "dielectric constant κ": {"bar": "missed, with an error in a change of 37% (45% among films), against a bar of 15% and 90% for predicting no change", "least_change_taken_as_resolved": "57%"}, "Tauc gap": {"bar": "missed, with an error in a change of 23%, against a bar of 9% and 39% for predicting no change", "least_change_taken_as_resolved": "26%"}, "mean bond length": {"bar": "missed, with an error in a change of 2.7% among films, against a bar of 2% and 22% for predicting no change", "least_change_taken_as_resolved": "4%"}, "mean coordination number": {"bar": "missed, with an error in a change of 13% (15% among films), against a bar of 10% and 69% for predicting no change", "least_change_taken_as_resolved": "17%"}}}, "density_g_per_cm3": {"mean": 2.493, "standard_error": 0.02, "cells": 6}, "youngs_modulus_gpa": {"mean": 72.299, "standard_error": 3.952, "cells": 6}, "refractive_index": {"mean": 1.597, "standard_error": 0.004, "cells": 4}, "static_dielectric_constant": {"mean": 5.527, "standard_error": 0.102, "cells": 4}, "tauc_gap_ev": {"mean": 4.908, "standard_error": 0.079, "cells": 4}, "mean_coordination": {"mean": 3.963, "standard_error": 0.036, "cells": 6}, "mean_bond_length_angstrom": {"mean": 1.654, "standard_error": 0.005, "cells": 6}, "formation_energy_ev_per_atom": {"mean": -2.956, "standard_error": 0.004, "cells": 6}, "reuss_lower_bound_on_youngs_modulus_gpa": 65.106, "neighbours": {"Al": {"O": {"number": 4.24, "median_distance_angstrom": 1.768}}, "B": {"O": {"number": 3.048, "median_distance_angstrom": 1.372}}, "O": {"Al": {"number": 0.544, "median_distance_angstrom": 1.768}, "B": {"number": 0.328, "median_distance_angstrom": 1.372}, "Si": {"number": 0.99, "median_distance_angstrom": 1.62}, "Ti": {"number": 0.354, "median_distance_angstrom": 1.837}}, "Si": {"O": {"number": 4.021, "median_distance_angstrom": 1.62}}, "Ti": {"O": {"number": 4.6, "median_distance_angstrom": 1.837}}}, "spectrum": {"note": "Near and below the gap it includes the defect states that so fast a quench leaves.", "photon_energy_ev": [3.9, 4.4, 4.9, 5.4, 5.9, 6.4, 6.9, 7.4, 7.9], "epsilon_2": [0.0, 0.001, 0.02, 0.21, 0.658, 1.002, 0.918, 1.008, 1.076]}, "notes_on_the_results": {"remarks": ["HSE06's highest filled and lowest empty levels at Γ, which may be a defect's, lie 4.79, 4.51, 4.48, 4.21 eV apart in the cells. It puts the six levels on each side of the gap 1.34 eV further apart, on average, than r²SCAN does.", "Tauc's line is fitted to the cells' mean r²SCAN spectrum of independent electrons, raised by that much, where α is 30,000 to 100,000 cm⁻¹. α first reaches 10,000 cm⁻¹ at 5.10 eV and 100,000 cm⁻¹ at 5.85 eV.", "The cells' own indices are 1.595, 1.600, 1.604, 1.587, and those cells' mean density is 2.465 g/cm³."]}, "run_times": ["melt and quench on the learned potential PET-MAD-S 1.6 (with VASP's single points, to correct its pressure), 6 runs (98 to 103 atoms): 3,855 to 8,782 s each on 4 vCPUs (AMD EPYC, Intel Xeon).", "r²SCAN+rVV10 relaxation in VASP, 6 runs (98 to 103 atoms): 429 to 1,580 s each on 16 vCPUs (AMD EPYC, Intel Xeon).", "r²SCAN response to a field in VASP, 4 runs (98 to 103 atoms): 980 to 2,614 s each on 16 vCPUs (AMD EPYC, Intel Xeon).", "r²SCAN response to a field in VASP (again, by damped steps, as the Born charges had missed their sum rule), 2 runs (103 atoms): 2,410 to 2,687 s each on 16 vCPUs (AMD EPYC).", "r²SCAN+rVV10 force constants in VASP, 4 runs (98 to 103 atoms): 502 to 852 s each on 16 vCPUs (AMD EPYC, Intel Xeon).", "r²SCAN+rVV10 elastic constants in VASP, 6 runs (98 to 103 atoms): 910 to 1,403 s each on 16 vCPUs (AMD EPYC, Intel Xeon).", "HSE06 levels in VASP, 4 runs (98 to 103 atoms): 113 to 242 s each on 16 vCPUs (AMD EPYC).", "r²SCAN optical spectrum in VASP, 4 runs (98 to 103 atoms): 611 to 770 s each on 16 vCPUs (AMD EPYC)."]}